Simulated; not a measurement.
{"formula": "ScTi3Sb2", "space_group": "I4mm", "property": "plasma frequency and Fermi velocity", "method": {"name": "r²SCAN", "program": "The DFT code and BoltzTraP2 26.3.1", "known_error": "In our tests on 28 metals, its plasma frequencies missed the measured ones by 13% in the median and were mostly too high, most of all in the magnets Fe and FeSn, at 1.7 and 2.6 times the measured."}, "notes": ["BoltzTraP2 interpolated the bands from 1066 irreducible k-points. The sums over the Fermi surface are at 300 K, without spin–orbit coupling. The plasma frequency is Drude's, unscreened. All electrons are taken to have one mean free path λ, which isn't calculated. Correlations that make electrons heavier are left out.", "These are the figures of the magnetic order that is given, and can change much with that order.", "The remaining notes are on the crystal's structure and ground state.", "r²SCAN can give a metal moments that are too large, or that the real one lacks, and can choose the wrong order."], "caution": "The crystal's structure or ground state is in some doubt; see the notes after the results.", "values": {"plasma_frequency_eV": 2.34, "rms_fermi_velocity_1e5_m_per_s": 2.67, "resistivity_times_mean_free_path_1e-16_ohm_m2": 26.7, "lowest_plasma_frequency_eV": 1.98, "highest_plasma_frequency_eV": 2.49, "resistivity_times_mean_free_path_along_best_axis_1e-16_ohm_m2": 24.9, "resistivity_times_mean_free_path_along_worst_axis_1e-16_ohm_m2": 31.3, "spin_polarisation_of_current_percent": 53}, "structure": {"cell": {"a": 4.008, "c": 14.993}, "sites": [["Sc", "2a", 0, 0, 0], ["Ti", "2a", 0, 0, 0.3398], ["Ti", "4b", 0, 0.5, 0.1758], ["Sb", "2a", 0, 0, 0.5351], ["Sb", "2a", 0, 0, 0.8108]], "relaxed_in": "r²SCAN", "starting_structure": "a calculated one from the Open Quantum Materials Database"}, "ground_state": {"method": "r²SCAN", "program": "dft", "energy_above_hull_meV_per_atom": 16, "magnetic_order": "ferrimagnetic", "kind_of_order_is_decided_in_this_method": false}, "notes_on_the_results": {"notes": ["The plasma frequency is 2.49 eV in the ab plane and 1.98 along c, with a root mean square of 2.34.", "The resistivity times λ is 24.9 × 10⁻¹⁶ Ω m² in the ab plane and 31.3 along c, with a harmonic mean of 26.7.", "The mean plasma frequency is 2.04 eV for the majority spin and 1.14 eV for the minority spin, which add in squares. In these sums the two spins have 0.31 and 0.28 states per eV and atom, with root-mean-square velocities of 3.24 and 1.88 × 10⁵ m/s. With one relaxation time, the current's spin polarisation is 53%, in favour of the majority spin.", "The remaining notes are on the crystal's structure and ground state.", "The magnetic order is undecided, since the lowest states are too close to rank with confidence."]}, "run_times": {"this_property": ["r²SCAN single point with band energies (6 atoms, 800 k-points, bands at 65 k-points, spin-polarised): 48 s on 4 vCPUs (AMD EPYC).", "r²SCAN single point with band energies, 6 runs (6 atoms, 800 k-points, spin-polarised): from 20 s (bands at 161 k-points) to 38 s (bands at 1,066 k-points) on 16 vCPUs (AMD EPYC), summing to 3.0 min.", "BoltzTraP2, band interpolation and Boltzmann transport, 4 runs (6 atoms, 11 bands): from 4 s (65 irreducible k-points) to 10 s (1,066 irreducible k-points) on 4 vCPUs (AMD EPYC), summing to 25 s.", "Together these used 52 vCPU-minutes."]}}